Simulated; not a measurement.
{"formula": "C34H28Cl4Cu2N2O8", "space_group": "P-1", "property": "effective masses", "method": {"name": "r²SCAN+rVV10 without spin–orbit coupling or phonons, as the bare bands' conductivity masses, averaged over each edge's carriers at 300 K", "program": "The DFT code and BoltzTraP2 26.3.1"}, "notes": ["A carrier's mass is the harmonic mean over directions.", "The distance to the next band is the least at one k-point, among the states within 0.1 eV of the edge.", "The moments are held in their order, which a real crystal may have lost at 300 K. Another order, even of nearly the same energy, can halve or double a heavy mass.", "Values are capped at 50 mₑ. A heavier mass is only rough, and the interpolation's noise can make it far too light.", "Coordinates of k are in the reciprocal axes of the conventional cell.", "The remaining notes are on the crystal's structure and ground state.", "r²SCAN binds monovalent Cu in oxides too weakly against divalent Cu and the metal, by about 0.1 eV for each Cu atom in our test against measurement. So it makes Cu₂O unstable against CuO and Cu, though the real one is stable.", "Without a U, the gap in r²SCAN+rVV10 of a compound with moments on an open d shell can be several times too narrow.", "r²SCAN+rVV10 can choose the wrong magnetic order, or give one to a crystal that really has none."], "caution": "Some of these results are doubtful; see the notes after them.", "values": {"electron_mass_mₑ": "over 50", "electron_masses_by_direction_mₑ": {"at 8° from the normal to the ac plane": "over 50", "at 6° from a": "over 50", "normal to the ab plane": "over 50"}, "electron_density_of_states_mass_mₑ": 17, "effective_density_of_conduction_states_at_300_K_per_cm3": 1.8e+21, "conduction_bottom_at": "zone-boundary point k = (0, 0.5, 0)", "distance_to_the_next_conduction_band_of_its_spin_eV": 0.83, "hole_mass_mₑ": 3.4, "hole_masses_by_direction_mₑ": {"along a": 1.1, "at 21° from [01−1]": "over 50", "at 16° from [1−1−1]": "over 50"}, "hole_density_of_states_mass_mₑ": 7.7, "effective_density_of_valence_states_at_300_K_per_cm3": 5.4e+20, "valence_top_at": "zone-boundary point k = (0.5, 0, 0.5)", "distance_to_the_next_valence_band_of_its_spin_eV": 0.46}, "structure": {"cell": {"a": 9.615, "b": 9.602, "c": 10.558, "alpha": 91.33, "beta": 82.88, "gamma": 60.21}, "sites": [["N", "2i", 0.146, 0.4972, 0.4913], ["H", "2i", 0.0449, 0.7792, 0.7231], ["H", "2i", 0.051, 0.6821, 0.3748], ["H", "2i", 0.0605, 0.9733, 0.389], ["H", "2i", 0.0658, 0.6504, 0.113], ["H", "2i", 0.1336, 0.3329, 0.2096], ["H", "2i", 0.1566, 0.0849, 0.9685], ["H", "2i", 0.1549, 0.5866, 0.8775], ["H", "2i", 0.2155, 0.3139, 0.6104], ["H", "2i", 0.2062, 0.7448, 0.2436], ["H", "2i", 0.3703, 0.9786, 0.9056], ["H", "2i", 0.4076, 0.2102, 0.2724], ["H", "2i", 0.4352, 0.7712, 0.1408], ["H", "2i", 0.4652, 0.3104, 0.0924], ["H", "2i", 0.5129, 0.9602, 0.3818], ["Cu", "2i", 0.3726, 0.4951, 0.4906], ["C", "2i", 0.0281, 0.6, 0.4302], ["C", "2i", 0.0785, 0.1621, 0.2969], ["C", "2i", 0.1184, 0.3972, 0.5615], ["C", "2i", 0.1367, 1.0243, 0.3614], ["C", "2i", 0.1782, 0.2257, 0.2607], ["C", "2i", 0.1653, 0.664, 0.0676], ["C", "2i", 0.2154, 0.6269, 0.9363], ["C", "2i", 0.2504, 0.0734, 0.893], ["C", "2i", 0.2436, 0.7171, 0.1409], ["C", "2i", 0.2948, 0.9489, 0.3894], ["C", "2i", 0.3336, 0.1551, 0.2933], ["C", "2i", 0.3483, 0.637, 0.8783], ["C", "2i", 0.365, 0.7899, 0.4435], ["C", "2i", 0.3738, 0.7306, 0.0832], ["C", "2i", 0.3918, 0.0169, 0.3572], ["C", "2i", 0.407, 0.5875, 0.7386], ["C", "2i", 0.4283, 0.6876, 0.9525], ["O", "2i", 0.2797, 0.7227, 0.4544], ["O", "2i", 0.3179, 0.5599, 0.6759], ["O", "2i", 0.4589, 0.4252, 0.3073], ["O", "2i", 0.4928, 0.2698, 0.5301], ["Cl", "2i", 0.209, 0.0243, 0.7441], ["Cl", "2i", 0.2511, 0.2584, 0.8972]], "relaxed_in": "r²SCAN+rVV10", "starting_structure": "a measured one from the Crystallography Open Database"}, "ground_state": {"method": "r²SCAN+rVV10", "program": "dft", "energy_above_hull_meV_per_atom": 253, "magnetic_order": "antiferromagnetic"}, "notes_on_the_results": {"notes": ["The conduction band comes within 0.02 eV of its bottom at the zone-boundary point k = (0.5, 0, 0.5) too.", "Electrons, whose edge lies at the zone-boundary point k = (0, 0.5, 0): 210 mₑ at 8° from the normal to the ac plane, 600 at 6° from a and 58000 normal to the ab plane, with a harmonic mean of 460. Their band comes within 0.02 eV of that edge at the zone-boundary point k = (0.5, 0, 0.5), where the gap counts as direct. Their density-of-states mass, with all bands and valleys, is 17.0 mₑ. At the edge's own wavevector, the next band of its spin lies 0.85 eV higher. Among the states within 0.1 eV of the edge, that vertical distance falls to about 0.83 eV.", "Holes, whose edge lies at the zone-boundary point k = (0.5, 0, 0.5): 1.13 mₑ along a, 9200 at 21° from [01−1] and 11000 at 16° from [1−1−1], with a harmonic mean of 3.38. Their density-of-states mass, with all bands and valleys, is 7.69 mₑ. At the edge's own wavevector, the next band of its spin lies 0.57 eV lower. Among the states within 0.1 eV of the edge, that vertical distance falls to about 0.46 eV.", "HSE06 puts the valence top at zone-boundary point k = (0, 0.5, 0), so the holes' masses may differ from these.", "The gap of these bands, 1.39 eV, is well under HSE06's, 4.01, but HSE06 can overstate the gaps of such compounds, so either may be the nearer.", "The remaining notes are on the crystal's structure and ground state.", "Its volume ends 9% smaller than in the measured structure from which it began. The calculation leaves out thermal and zero-point expansion."], "on_the_method": {"known_error": "We have no test on magnets or on bands as narrow as its electrons' and holes', whose masses depend strongly on the functional, and whose real carriers often hop as small polarons."}}, "run_times": {"this_property": ["r²SCAN+rVV10 single point with band energies, 6 runs (78 atoms, 48 k-points, spin-polarised): from 73 s (bands at 2 k-points) to 9.9 min (bands at 320 k-points) on 16 vCPUs (AMD EPYC), summing to 35 min.", "BoltzTraP2, band interpolation and Boltzmann transport (78 atoms, 4 bands, 571 irreducible k-points): 5 s on 4 vCPUs (AMD EPYC).", "Together these used 9.3 vCPU-hours."]}}